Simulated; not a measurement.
{"molecule": "Ti(NMe2)4", "what": "The cross section and rate for the ionisation of tetrakis(dimethylamido)titanium (TDMAT) by electrons, with its polarisability, in the gas", "formula": "C8H24N4Ti", "ligands": {"NMe2": "dimethylamido"}, "about": "Each species is calculated as one molecule in vacuum, in its lowest form found. Molecules are chosen to fill series, and some have never been made.", "series": ["The ions of M(NMe2)4, in the gas", "The ions of Ti(NMe2)3X, in the gas", "The ions of TiX4, in the gas", "The ions of Ti(vinyl)₄₋ₙ(NMe2)ₙ, in the gas", "The ions of Ti(SiH3)₄₋ₙ(NMe2)ₙ, in the gas", "The ions of TiF₄₋ₙ(NMe2)ₙ, in the gas", "The ions of TiCl₄₋ₙ(NMe2)ₙ, in the gas", "The ions of Ti(NCO)₄₋ₙ(NMe2)ₙ, in the gas", "The ions of Ti(NH2)₄₋ₙ(NMe2)ₙ, in the gas", "The ions of Ti(NHMe)₄₋ₙ(NMe2)ₙ, in the gas", "The ions of Ti(NMe2)ₙ, in the gas", "The ions of Ti(NMe2)₄₋ₙ(OH)ₙ, in the gas", "The ions of Ti(NMe2)₄₋ₙ(SMe)ₙ, in the gas"], "method": {"structure": "The lowest form found of the neutral, a singlet, from starts that the learned potential OrbMol-v2 proposed. It was relaxed in ωB97X-D3(BJ), in PySCF.", "cross_section": "The binary-encounter-Bethe (BEB) model of Kim and Rudd (Phys. Rev. A 50, 3954), a formula with no fitted constant, on the binding and kinetic energies of Hartree–Fock orbitals from PySCF 2.15.1. Those are in def2-TZVP. The level with the largest share (99%) of the orbital that ωB97X-D3(BJ)'s ion lacks is moved to ωB97M-V's vertical ionisation energy, as is any that lies above that, and the others keep Hartree–Fock's energies, which are often too deep. The rates depend strongly on those levels, so they're rougher than the peak. It's the total over all the ions that a collision gives, but leaves out excitation followed by autoionisation. Orbitals of like energies are listed together. Atoms beyond Ne have that basis uncontracted, and SBKJC core potentials, after Huo and Kim (Chem. Phys. Lett. 319, 576). Ionisation from those cores is left out.", "on_G₀W₀'s_levels": "The same sum, on ωB97X-D3(BJ)'s orbitals in that basis, with their binding energies from PySCF's G₀W₀ (density-fitted, by analytic continuation), and with no level moved. Each estimates a band of the photoelectron spectrum, without spin–orbit coupling, though beyond about 20 eV a real band often breaks up into satellites. Levels that DFT puts deeper than 40 eV only keep DFT's energies, and are marked so. A level's make-up is Löwdin's, in the free atoms' orbitals.", "dipole_and_polarisability": "ωB97M-V without its VV10 term, in PySCF, with all electrons in x2c-TZVPPall and diffuse functions. The polarisability is the electronic part alone, from the dipole in small static fields."}, "checks_against_measurements": ["On 1 measured peak cross section of a transition metal's compound, BEB on Hartree–Fock's levels is off by 0.30 Å² (2.0%), but that is too few to judge. BEB on G₀W₀'s levels is off by 9.7%.", "The rates, and the cross sections away from the peak, aren't checked.", "On 23 measured first photoelectron bands of transition metals' compounds (mostly closed shells), G₀W₀ is off by a mean of 0.25 eV (2.6%) and at most 0.7 eV, which passes the limit of 5% that was set beforehand. Their deeper levels aren't checked.", "On 16 measured polarisabilities (of hydrides, halides, three metallocenes and OsO4), ωB97M-V is off by a mean of 0.31 Å³ (3.6%), which passes the limit of 6% that was set beforehand, as do its trends. It had no case like this one, so this counts as unchecked."], "doubts": ["Some of these results are doubtful; see the notes after them."], "vertical_ionisation_energy_eV": {"ωB97M-V": 7.5, "PBE0-D3(BJ)": 7.12, "r²SCAN-D4": 6.79, "B2GP-PLYP-D3(BJ)": 7.41}, "Hartree–Fock_orbitals_[binding_eV,kinetic_eV,electrons]": [[8.9, 41.7, 4, "moved to the ionisation energy"], [9.3, 42.8, 2], [9.7, 40.6, 2], [12.3, 39.6, 2], [12.4, 46.4, 6], [13.7, 33.7, 8], [14.4, 27.4, 8], [16.0, 33.8, 8], [16.5, 28.5, 8], [16.9, 27.9, 6], [17.3, 27.9, 2], [22.2, 40.2, 8], [25.6, 36.8, 8], [31.7, 47.4, 8], [51.4, 66.0, 6], [81.8, 37.6, 2], [305.9, 436.0, 16], [422.2, 601.9, 8]], "BEB_cross_section_Å²": {"8 eV": 0.211, "10 eV": 1.24, "12 eV": 2.56, "15 eV": 5.35, "20 eV": 12.5, "30 eV": 23.5, "50 eV": 32.9, "70 eV": 35.0, "100 eV": 34.3, "200 eV": 27.4, "500 eV": 16.2, "1000 eV": 9.83}, "its_peak": {"eV": 76, "Å²": 35.1}, "BEB_rate_coefficient_for_Maxwellian_electrons_m³_per_s": {"kT = 2 eV": {"value": 1.5e-15, "with_the_methods'_highest_and_lowest_ionisation_energies": [1.5e-15, 2.2e-15]}, "kT = 3 eV": {"value": 9e-15, "with_the_methods'_highest_and_lowest_ionisation_energies": [9e-15, 1.1e-14]}, "kT = 5 eV": {"value": 4.9e-14, "with_the_methods'_highest_and_lowest_ionisation_energies": [4.9e-14, 5.6e-14]}, "kT = 10 eV": {"value": 2.4e-13, "with_the_methods'_highest_and_lowest_ionisation_energies": [2.4e-13, 2.6e-13]}}, "on_G₀W₀'s_levels": {"G₀W₀_levels_[binding_eV,kinetic_eV,electrons,make-up]": [[7.8, 43.5, 4, "72% N 2p"], [8.1, 46.7, 2, "60% N 2p"], [8.5, 43.9, 2, "60% N 2p"], [10.9, 41.7, 2, "45% N 2p, 22% C 2p"], [10.9, 50.9, 6, "42% N 2p"], [12.7, 34.0, 8, "53% C 2p, 34% H 1s"], [13.5, 28.0, 8, "59% C 2p, 38% H 1s"], [14.7, 34.3, 8, "49% C 2p, 26% N 2p"], [15.0, 29.8, 8, "50% C 2p, 24% H 1s"], [15.4, 27.7, 6, "51% C 2p, 25% H 1s"], [15.7, 27.7, 2, "47% C 2p, 23% N 2p"], [19.5, 41.4, 8, "32% H 1s, 23% C 2p"], [22.5, 38.0, 8, "48% C 2s, 32% H 1s"], [26.7, 48.0, 8, "42% N 2s, 27% C 2s"], [43.6, 64.8, 6, "97% Ti 3p", "DFT's"], [68.8, 36.9, 2, "95% Ti 3s", "DFT's"], [279.9, 435.5, 16, "99% C 1s", "DFT's"], [391.2, 601.4, 8, "100% N 1s", "DFT's"]], "BEB_cross_section_Å²": {"8 eV": 0.0926, "10 eV": 1.46, "12 eV": 3.22, "15 eV": 7.05, "20 eV": 15.9, "30 eV": 28.4, "50 eV": 38.3, "70 eV": 40.3, "100 eV": 39.1, "200 eV": 30.9, "500 eV": 18.1, "1000 eV": 11.0}, "its_peak": {"eV": 72, "Å²": 40.3}, "BEB_rate_coefficient_for_Maxwellian_electrons_m³_per_s": {"kT = 2 eV": 1.8e-15, "kT = 3 eV": 1.1e-14, "kT = 5 eV": 6.2e-14, "kT = 10 eV": 2.9e-13}, "agreement": "Its first level, at 7.75 eV, is 3% above ωB97M-V's vertical ionisation energy. Its peak is 15% above that on Hartree–Fock's levels, and its rate at kT = 3 eV is 25% above theirs."}, "in_ωB97M-V": {"dipole_moment_D": 0.0, "mean_polarisability_Å³": 27.4}, "atoms_in_ωB97X-D3(BJ)_Å": "Ti 0.000 0.000 0.000; C -1.337 -0.562 -2.481; N -1.514 -0.037 -1.142; C -2.878 0.344 -0.851; H -1.967 -1.456 -2.659; H -1.598 0.187 -3.255; H -0.287 -0.858 -2.644; H -3.237 1.134 -1.540; H -2.956 0.727 0.177; H -3.572 -0.515 -0.946; C 0.139 -2.871 -0.084; N 0.923 -1.653 -0.117; C 2.338 -1.887 -0.296; H 0.431 -3.526 0.761; H -0.933 -2.637 0.030; H 0.254 -3.461 -1.016; H 2.884 -0.933 -0.322; H 2.548 -2.422 -1.244; H 2.758 -2.501 0.527; C 1.126 2.198 -1.739; N 1.156 1.409 -0.528; C 2.189 1.821 0.401; H 0.321 1.850 -2.403; H 2.083 2.131 -2.294; H 0.946 3.271 -1.524; H 2.154 1.204 1.315; H 3.202 1.715 -0.037; H 2.069 2.879 0.707; C -0.586 -0.657 2.889; N -0.565 0.281 1.789; C -0.987 1.615 2.163; H -0.250 -1.649 2.553; H 0.083 -0.335 3.713; H -1.603 -0.765 3.315; H -0.931 2.295 1.297; H -2.032 1.628 2.533; H -0.347 2.040 2.963", "notes_on_the_results": {"doubts": ["In the reference determinant of B2GP-PLYP-D3(BJ), Ti(NMe2)4⁺ at the neutral's structure is a mixture of spins (⟨S²⟩ is 0.96, against 0.75 for a pure doublet), which makes B2GP-PLYP-D3(BJ) less sure."]}, "run_times": ["ωB97X-D3(BJ) relaxations of a neutral species, with its vibrations, and its single points in four functionals and with spin–orbit coupling, and its ions at that structure, its Hartree–Fock orbitals and its dipole in small fields, in PySCF (37 atoms): 3,797 s on 16 vCPUs (AMD EPYC).", "ωB97X-D3(BJ) single points of a neutral and its cation, with the neutral's Hartree–Fock orbitals and G0W0 levels, in PySCF (37 atoms): 469 s on 16 vCPUs (AMD EPYC)."]}